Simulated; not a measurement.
{"title": "SOCl₂ breaking its S–Cl bond, on bare bixbyite Y₂O₃(111)", "sort": "an etchant's dissociation", "process": "chemical etching, by neutral molecules or atoms in a vacuum, with no ions, light or solvent", "equation": "the surface + SOCl₂(g) → Cl (on 3 Y) + SOCl (on 1 O and 1 Y)", "notation": "A star marks an atom that is bound to the rest of the solid, a dot a dangling bond, and (g) one molecule or atom in the gas.", "surface": "bare bixbyite Y₂O₃(111).", "molecules": ["SOCl₂, thionyl chloride"], "series": [{"series": "A molecule breaks one of its bonds on a bare surface (the surface: bare bixbyite Y₂O₃(111))", "what_changes": "the etchant", "here": "SOCl₂"}, {"series": "A molecule breaks one of its bonds on a bare surface (the etchant: SOCl₂)", "what_changes": "the surface and its site", "here": "bare bixbyite Y₂O₃(111)"}], "method": {"slab": "The slab was cut from the bulk crystal, with 3 trilayers, of which the lowest is held. Its back is bare and relaxed. For this record DFT relaxed all but the 40 held atoms of the slab's 120 (Y₄₈O₇₂), in a periodic cell of 14.97 by 14.97 Å at 120° (1.94 nm²) that is 27.5 Å high. The cell's sides and the held atoms' places were set beforehand, with our DFT code, another plane-wave PAW code.", "dft": "Plane-wave PAW DFT in VASP 6.6.1, with a cutoff of 500 eV, the Γ point alone, Gaussian smearing of 0.01 eV and a dipole correction. Each gas is one molecule in a box, at the same cutoff. The PAW datasets are VASP's Cl_h, O_GW_new, S_h and Y_sv, whose projectors are applied in real space on slabs. Structures were converged on r²SCAN+rVV10's own forces, to 0.03 eV/Å unless a doubt says otherwise, by our optimiser, in which a learned potential only chooses the next point. Each energy is then a single point from a fresh start, with its total moment held at a whole number. Where a closed shell on a slab had orbitals that polarise easily, or a narrow gap, a start with opposed moments was tried too, and a triplet if that won, if the gap was narrow or, in r²SCAN+rVV10, if one atom had filled and empty levels close together. A molecule with a small gap was tried at other total moments. Other methods began from r²SCAN+rVV10's moments, and on a slab kept an open shell's total. The lowest state is given, and that search can miss a lower one. The values in HSE06-D3(BJ), rev-vdW-DF2 and RPBE are such single points on r²SCAN+rVV10's structures, and not those methods' own minima or saddles. RPBE has no dispersion term, so can put a state that dispersion binds, as it does a large adsorbed molecule, far too high. Short launches in RPBE start each run, seed its spins, and print the charges of r²SCAN+rVV10's orbitals, which they then hold still. Their energies and forces, of which VASP can warn, aren't used. HSE06's exact exchange is on VASP's coarser grid (PRECFOCK = Fast), which by an estimate puts about 1% of such cases off by 0.02 to 0.05 eV, or over 10% of a small value.", "search": "Paths were searched with the potential PET-MAD (PET-MAD-S 1.6, learned from r²SCAN without spin), with D3(BJ) added. From 9 choices of reacting atoms it relaxed 80 poses with the bonds half made, tried to climb from 16 of them to saddles, and drove the bonds from 10 other starts, and found 10 paths, repeats included. One of the lowest paths was then tried in DFT. A lower path, or another reaction altogether, may exist. Any barrier between the gas and the path's start wasn't searched for in DFT. Beside those counts, a second search from 40 new starts, with another learned potential, offered DFT no further path. The lowest product was also sought by a second search, from new starts.", "zero_point_terms": "They are harmonic, from the vibrations of 12 atoms at and around the reacting bonds, with all the others held. DFT's are from central differences of 0.03 Å, which soften the turning of an X–H, so that a free H₂'s or HF's reads up to about 200i cm⁻¹. "}, "known_errors": ["This sort of step hasn't been checked against measurements. Where 17 saddles from the same search were set against experiments, mostly for small molecules on silicon and metals, r²SCAN+rVV10's energy from the gas was off by 0.38 eV on average (70% of their mean size), and too low in 16. These checks, and any counts of repeated searches, are from calculations in our DFT code, another code. The quickest 26 of 28 steps that were searched afresh in both codes had the same sort of outcome, though in one a search found only a part of the path. Their r²SCAN+rVV10 barriers and other energies differed by a mean 0.018 eV (under 2%), and by at most 0.05 eV but for two reaction energies (0.13 and 0.28 eV), whose searches probably found different products. The other 2 weren't compared.", "In a random 44 steps with a whole barrier, a harder search from another seed moved that by a mean 0.04 eV (3%), and lowered no highest saddle by over 0.05 eV, but in two it found only a barrier 0.3 or 0.5 eV (5 or 48%) higher. Of eight with a partial or stray path, it lowered one by 1.05 eV (75% of those barriers' mean). Of 11 with no barrier, it gave a saddle in one. ", "Energies are electronic ones, extrapolated to no smearing, with no zero-point, thermal or entropy terms and no spin–orbit coupling. They hold for this slab and coverage, and the slab's size wasn't varied for this case."], "reacting_bonds": {"mechanism_searched": "One S–Cl bond parts. The halves were drawn towards open atoms of the surface, but are free to end anywhere, or to part further.", "site_and_mechanism": "with Cl drawn to Y and S to O", "bonds_to_break": ["Cl123–S121"], "pairs_that_the_search_drew_together": ["Y103–Cl123", "O118–S121"]}, "outcome": "No barrier was found along this path. DFT followed it downhill to the reacted state. It starts 0.36 eV below the reactants apart, with the gas's nearest atom 3.6 Å from one of the surface's. The gas can also stay whole, as the adsorbed complex, and the barrier from that is unknown. The lowest product found with no other bond of the gas parted is another form of Cl (on 3 Y) + SOCl (on 1 O and 1 Y). ", "values": [{"quantity": "barrier from the path's start to its end", "definition": "No saddle was found, in r²SCAN+rVV10. The other methods didn't test that.", "eV": {"r²SCAN+rVV10": 0.0}}, {"quantity": "adsorption energy", "definition": "The energy of the adsorbed complex less that of the reactants apart. It's negative where the gas binds, before it reacts. Only places near the reacting sites were searched.", "eV": {"r²SCAN+rVV10": -1.23, "HSE06-D3(BJ)": -1.16, "rev-vdW-DF2": -1.17, "RPBE": -0.13}, "agreement": "The slab's 3 methods with dispersion agree on the sign, and span 0.07 eV, or 6% of r²SCAN+rVV10's value. RPBE, without dispersion, has the same sign as r²SCAN+rVV10.", "zero_point_term_to_add_eV": {"r²SCAN+rVV10": 0.02}}, {"quantity": "reaction energy", "definition": "The energy of the path's end less that of the reactants apart. It's negative where the step releases energy. The product is the minimum in which this path ends, and may not be the lowest.", "eV": {"r²SCAN+rVV10": -4.1, "HSE06-D3(BJ)": -4.3, "rev-vdW-DF2": -3.63, "RPBE": -2.59}, "agreement": "The slab's 3 methods with dispersion agree on the sign, and span 0.67 eV, or 16% of r²SCAN+rVV10's value. RPBE, without dispersion, has the same sign as r²SCAN+rVV10.", "zero_point_term_to_add_eV": {"r²SCAN+rVV10": 0.04}}, {"quantity": "reaction energy to the lowest product found", "definition": "The energy of the same bond's splitting, to the lowest product of a separate search over sites and conformers, which a learned potential proposed and DFT relaxed. No path to that product was calculated. This case's series take this value. Its route or site: with Cl drawn to Y and S to O. In it Y103 is bonded to O118, O85, O115, O88, O83 and Cl123; O119 is bonded to S121, Y98, Y100 and Y105; S121 is bonded to O122, O119, Cl124 and Y105; Cl123 is bonded to Y99, Y103 and Y97.", "eV": {"r²SCAN+rVV10": -4.34, "HSE06-D3(BJ)": -4.58, "rev-vdW-DF2": -3.88, "RPBE": -2.96}, "agreement": "The slab's 3 methods with dispersion agree on the sign, and span 0.70 eV, or 16% of r²SCAN+rVV10's value. RPBE, without dispersion, has the same sign as r²SCAN+rVV10."}], "states": {"about": "All of these are r²SCAN+rVV10's, unless a key names another method. An atom's number is its place in the cell, and a bonded neighbour is any atom within about 1.3 times the sum of the covalent radii, which at a saddle can be a mere contact. Energies count from the surface before the step, with any arriving gas far away. A slab's gap and edges are those of the whole thin slab at its k-points, surface states and underside included, so they aren't the material's own. Where a molecule has no bound empty level, its LUMO is a state of its box. The dipole is the whole cell's, and is positive where its positive end is on top. Bader's charges are from VASP's smooth valence density, in basins that critic2 found, and in tests lay up to 0.23 e from those of our DFT code (about 6% of Si's, and 10% of H's). ", "in_order": [{"state": "the surface before the step", "is": "a minimum", "bonded_neighbours_Å": {"Y103": "O83 2.17, O118 2.18, O115 2.23, O85 2.26, O88 2.30", "O118": "Y103 2.18, Y95 2.20, Y100 2.21"}, "bader_charges_e": {"Y103": 2.17, "O118": -1.43}, "gap_eV": {"r²SCAN+rVV10": 3.5, "HSE06-D3(BJ)": 4.36}, "band_edges_from_the_vacuum_eV": {"r²SCAN+rVV10": {"highest_filled": -5.71, "lowest_empty": -2.22}, "HSE06-D3(BJ)": {"highest_filled": -6.37, "lowest_empty": -2.01}}, "dipole_e_Å": -0.01}, {"state": "the arriving gas", "is": "a molecule of SOCl₂", "lengths_Å": {"Cl123–S121": 2.09}, "bonded_neighbours_Å": {"S121": "O122 1.43, Cl124 2.09, Cl123 2.09", "Cl123": "S121 2.09"}, "bader_charges_e": {"S121": 1.7, "Cl123": -0.27}, "homo_lumo_gap_eV": {"r²SCAN+rVV10": 4.42, "HSE06-D3(BJ)": 5.37}}, {"state": "the adsorbed complex", "is": "a minimum off the path, the lowest that was found with the gas whole, which may lie at another site", "energy_eV": -1.23, "lengths_Å": {"Cl123–S121": 2.22, "Cl123–Y105": 2.82, "O122–Y102": 2.52}, "bonded_neighbours_Å": {"Y102": "O114 2.17, O110 2.24, O75 2.25, O89 2.29, O91 2.36, O122 2.52", "Y105": "O81 2.18, O116 2.21, O89 2.23, O86 2.26, O119 2.30, Cl123 2.82", "S121": "O122 1.47, Cl124 2.14, Cl123 2.22", "O122": "S121 1.47, Y102 2.52", "Cl123": "S121 2.22, Y105 2.82"}, "bader_charges_e": {"Y102": 2.22, "Y105": 2.18, "S121": 1.46, "O122": -1.23, "Cl123": -0.2, "sum over the atoms from the gas": -0.32}, "gap_eV": {"r²SCAN+rVV10": 1.48, "HSE06-D3(BJ)": 2.47}, "dipole_e_Å": 0.19, "other_bonds_since_the_reactants": "Y94–Cl124, Y102–O122 and Y105–Cl123 formed"}, {"state": "the path's start", "is": "no minimum, but the point from which DFT's free relaxation began, as the potential's search placed it", "energy_eV": -0.36, "lengths_Å": {"Cl123–S121": 2.14, "Y103–Cl123": 4.03, "O118–S121": 3.56}}, {"state": "the path's end", "is": "a minimum", "energy_eV": -4.1, "lengths_Å": {"Cl123–S121": 3.62, "Y103–Cl123": 2.94, "O118–S121": 1.55}, "bonded_neighbours_Å": {"Y103": "O88 2.16, O115 2.20, O83 2.25, O85 2.29, O122 2.52, O118 2.73, Cl123 2.94, S121 3.20", "O118": "S121 1.55, Y95 2.41, Y100 2.51, Y103 2.73", "S121": "O122 1.47, O118 1.55, Cl124 2.13, Y103 3.20", "Cl123": "Y99 2.89, Y97 2.91, Y103 2.94"}, "bader_charges_e": {"Y103": 2.2, "O118": -1.37, "S121": 2.12, "Cl123": -0.81, "sum over the atoms from the gas": -0.29}, "gap_eV": {"r²SCAN+rVV10": 3.35, "HSE06-D3(BJ)": 4.38}, "dipole_e_Å": -0.36, "other_bonds_since_the_reactants": "Y97–Cl123, Y99–Cl123, Y103–S121 and Y103–O122 formed, and Y103–O118 parted"}]}, "structures": {"about": "Positions in Å of the reacting groups and the atoms that hold them, with the vacuum along +z. The minima and saddles are r²SCAN+rVV10's. The slab is periodic in its plane, so two bonded atoms may be printed a cell apart.", "the path's start": "O83 13.20 0.93 11.99; O85 11.11 -1.82 12.25; O88 9.46 0.75 12.41; Y95 13.08 -2.95 13.02; Y97 9.66 -3.43 12.79; Y99 7.38 0.08 13.01; Y100 14.96 0.00 13.31; Y103 11.55 0.19 13.20; O115 11.37 2.34 13.74; O118 13.15 -1.02 14.11; S121 12.54 -0.74 17.61; O122 13.04 0.59 17.76; Cl123 10.49 -0.56 17.01; Cl124 12.16 -1.48 19.54", "the path's end": "O83 13.16 0.84 12.09; O85 11.26 -1.79 12.27; O88 9.49 0.80 12.33; Y95 13.10 -3.09 12.86; Y97 9.68 -3.32 12.89; Y99 7.48 -0.01 13.11; Y100 15.07 0.07 13.19; Y103 11.35 0.26 13.29; O115 11.32 2.43 13.64; O118 13.32 -1.25 14.41; S121 12.88 -0.91 15.85; O122 12.08 0.31 15.70; Cl123 9.39 -1.23 14.89; Cl124 14.73 -0.25 16.65"}, "run_times": ["search for the step's paths with the learned potential PET-MAD and D3(BJ) (124 atoms): 1,465 s on 16 vCPUs (AMD EPYC).", "starts for a second search with the learned potential PET-MAD and D3(BJ) (124 atoms): 443 s on 8 vCPUs (AMD EPYC).", "searches for saddles and their ends with a learned potential, and not DFT (124 atoms): 206 s on one shared H100.", "r²SCAN+rVV10 relaxation in VASP, with the learned potential PET-MAD choosing the steps, 8 runs (120 to 124 atoms): 730 to 4,984 s each on 32 vCPUs (AMD EPYC, Intel Xeon).", "r²SCAN+rVV10 single point in VASP, after a rough start in RPBE, 10 runs (120 to 124 atoms): 362 to 816 s each on 32 vCPUs (AMD EPYC, Intel Xeon).", "r²SCAN+rVV10 relaxation of a molecule in VASP, with the learned potential PET-MAD choosing the steps (4 atoms): 264 s on 8 vCPUs (Intel Xeon).", "r²SCAN+rVV10 single point of a molecule in VASP, after a rough start in RPBE (4 atoms): 111 s on 8 vCPUs (AMD EPYC).", "r²SCAN+rVV10 search for saddles and their ends in VASP, with the learned potential PET-MAD choosing the steps (124 atoms): 7,091 s on 32 vCPUs (Intel Xeon).", "search for the lowest product with the learned potential PET-MAD and D3(BJ) (124 atoms): 491 s on 16 vCPUs (AMD EPYC).", "first guesses at the step's saddles with the learned potential PET-MAD and D3(BJ) (124 atoms): 454 s on 16 vCPUs (AMD EPYC).", "relaxations with a learned potential, and not DFT (124 atoms): 55 s on one shared H100.", "checks of the proposed structures with the learned potential PET-MAD and D3(BJ) (124 atoms): 24 s on 8 vCPUs (AMD EPYC).", "rev-vdW-DF2 single point in VASP, after a rough start in RPBE, 4 runs (120 to 124 atoms): 568 to 869 s each on 16 vCPUs (AMD EPYC, Intel Xeon).", "RPBE single point in VASP, after a rough start in RPBE, 4 runs (120 to 124 atoms): 381 to 823 s each on 16 vCPUs (AMD EPYC).", "HSE06-D3(BJ) single point in VASP, after a rough start in RPBE, 4 runs (120 to 124 atoms): 2,400 to 10,995 s each on 32 vCPUs (Intel Xeon).", "rev-vdW-DF2 single point of a molecule in VASP, after a rough start in RPBE (4 atoms): 52 s on 8 vCPUs (AMD EPYC).", "RPBE single point of a molecule in VASP, after a rough start in RPBE (4 atoms): 28 s on 8 vCPUs (AMD EPYC).", "HSE06-D3(BJ) single point of a molecule in VASP, after a rough start in RPBE (4 atoms): 40 s on 8 vCPUs (AMD EPYC).", "r²SCAN+rVV10 force constants by finite differences in VASP, 3 runs (120 to 124 atoms): 10,668 to 17,675 s each on 32 vCPUs (AMD EPYC).", "r²SCAN+rVV10 force constants by finite differences in VASP (4 atoms): 886 s on 8 vCPUs (AMD EPYC)."]}